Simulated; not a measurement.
{"formula": "Li3NbO4", "space_group": "P2/c", "property": "quasiparticle band gap", "method": {"name": "G₀W₀ from r²SCAN, without phonons or spin–orbit coupling, but for the values that name the coupling", "program": "dft", "known_error": "In our tests on 47 oxides of early transition metals, G₀W₀ from r²SCAN was nearly always too wide: by 0.3 eV on average against ten band gaps, and by 1.2 against 37 edges of absorption. With Ti, V or Cr that is probably partly because our basis is incomplete."}, "notes": ["For the gap with spin–orbit coupling, each band edge is moved as the coupling moves it in r²SCAN.", "Excitons absorb light below this gap: by some tens of meV in a covalent semiconductor, by up to several tenths of an eV in an oxide, and by 1 to 4 eV where molecular ions or separate groups, such as NO₂⁻ or VO₄³⁻, hold them.", "The DFT code gives the quasiparticle levels, and our own scripts extrapolate them in plane waves and k-points and interpolate them onto a denser mesh of k-points.", "Coordinates of k are in the reciprocal axes of the conventional cell."], "caution": "Some of these results are doubtful; see the notes after them.", "values": {"band_gap_eV": 6.26, "gap_type": "indirect", "valence_top_at": "zone-boundary point k = (0, 0.5, 0)", "conduction_bottom_at": "Γ", "least_direct_gap_eV": 6.33, "least_direct_gap_at": "Γ", "numerical_error_eV": 0.07, "quasiparticle_weight_at_valence_top": 0.77, "quasiparticle_weight_at_conduction_bottom": 0.8, "gap_between_the_same_states_in_r²SCAN_eV": 4.42, "gap_between_the_same_states_with_bare_exchange_eV": 14.8, "band_gap_with_spin_orbit_eV": 6.25, "least_direct_gap_with_spin_orbit_eV": 6.33}, "structure": {"cell": {"a": 5.11, "b": 6.009, "c": 5.109, "beta": 108.78}, "sites": [["Li", "2e", 0, 0.0884, 0.25], ["Li", "2e", 0, 0.6283, 0.25], ["Li", "2f", 0.5, 0.8713, 0.25], ["Nb", "2f", 0.5, 0.3416, 0.25], ["O", "4g", 0.257, 0.136, 0.0172], ["O", "4g", 0.2749, 0.3901, 0.4976]], "relaxed_in": "r²SCAN", "starting_structure": "a calculated one from the Open Quantum Materials Database"}, "ground_state": {"method": "r²SCAN", "program": "dft", "energy_above_hull_meV_per_atom": 6, "band_gap_eV": 4.4, "magnetic_order": "none"}, "notes_on_the_results": {"notes": ["In r²SCAN the valence-band top is at a point near k = (0.09, 0.02, −0.26), where G₀W₀'s band is too near its own top to tell which is higher.", "On 48 k-points, with the screening and the empty bands cut off at 100 eV, G₀W₀'s gap is an unconverged 6.04 eV. Extrapolating the mesh, from 24 and 48 points, changes that by −0.01 eV. Extrapolating the basis, by runs with harder PAW files and cutoffs of up to 260 eV on a coarser mesh, and by a remainder that is fitted to higher cutoffs in small cells, changes it by +0.22 eV. The numerical error is about ±0.07 eV, mostly from the basis.", "Spin–orbit coupling changes r²SCAN's gap by under 0.02 eV.", "The remaining notes are on the crystal's structure and ground state.", "The crystal lies 6 meV per atom above another structure of this formula, a measured one (COD 2009724) in space group I-43m."]}, "run_times": {"this_property": ["G₀W₀@r²SCAN quasiparticle energies with their ground state, 4 runs (16 atoms): from 8 s (6 k-points, 383 bands, 100 eV screening cutoff) to 33 s (6 k-points, 761 bands, 165 eV screening cutoff) on 4 vCPUs, summing to 92 s.", "G₀W₀@r²SCAN quasiparticle energies with their ground state, 2 runs (16 atoms): 21 s (48 k-points, 383 bands, 100 eV screening cutoff) and 26 s (6 k-points, 1,460 bands, 260 eV screening cutoff) on 16 vCPUs (AMD EPYC).", "r²SCAN single point with band energies, 2 runs (16 atoms, 60 k-points): 7 s (bands at 17 k-points) and 7 s (bands at 3 k-points) on 4 vCPUs (Intel Xeon).", "r²SCAN+SOC single point with band energies (16 atoms, 60 k-points, with a search for the band edges over many further k-points): 10 s on 16 vCPUs (AMD EPYC).", "Together these used 22 vCPU-minutes."]}}